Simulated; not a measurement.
{"formula": "CePuPS", "space_group": "R3m", "property": "band gap", "method": {"name": "HSE06, without phonons or spin–orbit coupling", "program": "dft", "known_error": "In our tests HSE06 left no gap in two magnets that are measured to have one of about 1 eV or more."}, "notes": ["The calculation keeps the crystal's symmetry, so it could miss a gap that needs orbitals or charges to order, or atoms to pair.", "The remaining notes are on the crystal's structure and ground state.", "r²SCAN leaves the 4f electron of trivalent Ce at the Fermi level, which can make an insulator a metal. A partly filled 4f shell has several states in r²SCAN, and a calculation can end in one that is up to 0.1 eV per atom above the lowest.", "A partly filled 5f shell has several states in r²SCAN, and a calculation can end in one that is up to 0.1 eV per atom above the lowest, with another gap and another ranking of the magnetic orders. In our tests, r²SCAN's volumes for metals with moments on plutonium ran from 6% too small to 10% too large.", "The ground state's moments on plutonium are the spins alone, without the orbital moments that spin–orbit coupling brings. The real moments on plutonium, and their order, may be quite different, and in many such metals they vanish.", "DFT can miss strong correlation in the 5f bands of plutonium, so the real states at the Fermi level may be quite different.", "r²SCAN can give a metal moments that are too large, or that the real one lacks, and can choose the wrong order."], "caution": "Some of these results are doubtful; see the notes after them.", "structure": {"cell": {"a": 4.071, "c": 19.997}, "sites": [["Ce", "3a", 0, 0, 0], ["Pu", "3a", 0, 0, 0.4976], ["P", "3a", 0, 0, 0.7504], ["S", "3a", 0, 0, 0.2466]], "relaxed_in": "r²SCAN", "starting_structure": "a calculated one from the Alexandria database"}, "values": {"band_gap_eV": 0.0}, "ground_state": {"method": "r²SCAN", "program": "dft", "energy_above_hull_meV_per_atom": 50, "band_gap_eV": 0.0, "band_gap_with_spin_orbit_eV": 0.0, "magnetic_order": "ferromagnetic", "kind_of_order_is_decided_in_this_method": false}, "notes_on_the_results": {"notes": ["Neither spin has a gap at the Fermi level in HSE06.", "HSE06's state is the lower of two that were found with the d or f orbitals filled differently, by 246 meV per atom.", "The remaining notes are on the crystal's structure and ground state.", "The magnetic order is undecided, since the runs disagree on how the lowest states rank.", "The magnetic order is in doubt, since the runs that ranked the orders may have filled the orbitals differently.", "An earlier run with moments ended about 44 meV per atom below the ground state that is given, in a state of the electrons that the final runs didn't find again. So the crystal's energy is probably too high by about that, and the differences between its magnetic orders are in doubt.", "Spin–orbit coupling takes the ground state's density of states at the Fermi level from 2.57 to 3.28 per eV per atom. So large a change may come from a sharp peak, and is then unreliable."]}, "run_times": {"this_property": ["HSE06 single point with band energies, 2 runs (4 atoms, 196 k-points, bands at 7 k-points, spin-polarised): 2.8 to 7.0 min each on 16 vCPUs.", "PBEsol+U single point, 5 runs (4 atoms, 36 k-points, spin-polarised): 8 to 83 s each on 4 vCPUs (Intel Xeon), summing to 3.8 min.", "PBEsol+U search for the lowest filling of the orbitals (4 atoms, 36 k-points, spin-polarised, light settings): 23 s on 4 vCPUs (Intel Xeon).", "HSE06 single point with band energies, with its SCF unconverged, 2 runs (4 atoms, 196 k-points, bands at 7 k-points, spin-polarised): 28 to 82 s each on 16 vCPUs.", "Together these used 3.4 vCPU-hours."]}}